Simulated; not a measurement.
{"formula": "YNiNpO6", "space_group": "P-31c", "property": "orbital make-up of the electronic states", "method": {"name": "r²SCAN+U (U = 2.4 eV on Ni and 1 eV on Np), with Löwdin's projections of the states", "program": "dft", "known_error": "We haven't tested it with a U on an f shell, and without a U another choice of orbitals often changes a share by 10 to 60% of itself, and typically moves a centre by 0.1 eV, or by 0.3 for an early metal's d and 0.7 for a metal's p."}, "notes": ["The DFT code projects the states on free atoms' orbitals, made orthogonal by Löwdin's method, and our own script averages over energy, so counts and shares are approximate.", "A shell's centre is the mean energy of the middle 80% of its filled states, over all its element's atoms, and its marks are the means around their 10% and 90% points. Its count includes its share of the bonds, so a formally empty shell has one too.", "What a shell has below the lowest energy that is counted, as in the 2s bands of N, O and F, is left out, so its count can be short.", "Energies are from the valence-band top, and states are counted down to −12 eV. A shell may have gaps between its marks, so its centre is a mean and needn't be a level. Weight in a distant band can pull a mark far out, and the centre too.", "The U lowers the filled states of the shell that it acts on and raises the empty ones, so these figures depend on its size.", "In reality the 5f states of Np are much changed by spin–orbit coupling and by correlation, which are left out, so their figures are only a rough guide.", "The shares of the highest filled and the lowest empty state are means over any states that are degenerate with them. Those within 0.3 eV can differ, since a flatter band nearby can outweigh that state.", "The rest of the states lies in shells that aren't named, such as most elements' outer s, or in no orbital, as between the atoms. Most metals' empty p shells aren't projected on, so their neighbours' counts and shares take in part of that weight.", "The d shells of Y and Np are wide enough to take in part of the neighbours' states, so their weight in the filled states can be too high.", "The remaining notes are on the crystal's structure and ground state.", "In our tests on oxides of divalent Mn or Ni, the gap in r²SCAN with a U was mostly too narrow, by up to 1.8 eV.", "With spin–orbit coupling a gap in r²SCAN+U is usually too narrow, so it needn't be nearer the real one than the gap without.", "r²SCAN+U can choose the wrong magnetic order, or give one to a crystal that really has none."], "caution": "The crystal's structure or ground state is in some doubt; see the notes after the results.", "values": {"filled_shells": {"Y 4d": {"electrons_per_atom": 1.0, "centre_eV": -2.99, "lower_mark_eV": -4.6, "upper_mark_eV": -0.8}, "Ni 3d": {"electrons_per_atom": 8.2, "centre_eV": -2.6, "lower_mark_eV": -5.0, "upper_mark_eV": -0.6}, "Np 6d": {"electrons_per_atom": 1.7, "centre_eV": -3.99, "lower_mark_eV": -5.1, "upper_mark_eV": -2.2}, "Np 5f": {"electrons_per_atom": 3.5, "centre_eV": -2.33, "lower_mark_eV": -3.8, "upper_mark_eV": -0.9}, "O 2p": {"electrons_per_atom": 4.7, "centre_eV": -2.53, "lower_mark_eV": -4.5, "upper_mark_eV": -0.6}}, "shares_within_0.3_eV_of_the_valence_band_top_percent": {"O 2p": 70, "Ni 3d": 19, "Np 5f": 4, "Y 4d": 1, "the rest": 4}, "shares_within_0.3_eV_of_the_conduction_band_bottom_percent": {"Np 5f": 99, "O 2p": 1}, "shares_of_the_highest_filled_state_percent": {"O 2p": 72, "Ni 3d": 19, "Np 5f": 2, "Y 4d": 1, "the rest": 5}, "shares_of_the_lowest_empty_state_percent": {"Np 5f": 99}}, "structure": {"cell": {"a": 5.243, "c": 9.915}, "sites": [["Y", "2b", 0, 0, 0], ["Ni", "2c", "1/3", "2/3", 0.25], ["Np", "2d", "2/3", "1/3", 0.25], ["O", "12i", 0.0075, 0.3534, 0.6373]], "relaxed_in": "r²SCAN+U (U = 2.4 eV on Ni and 1 eV on Np)", "starting_structure": "a calculated one from the Alexandria database"}, "ground_state": {"method": "r²SCAN+U", "program": "dft", "energy_above_hull_meV_per_atom": 67, "magnetic_order": "antiferromagnetic", "kind_of_order_is_decided_in_this_method": false}, "notes_on_the_results": {"notes": ["The remaining notes are on the crystal's structure and ground state.", "The magnetic order is undecided, since the lowest states are too close to rank with confidence.", "The gap depends on the order: in r²SCAN+U and on the same k-points, another state, with a net moment of 2.0 μB per formula unit, has a gap that is 0.07 eV narrower."]}, "run_times": {"this_property": ["r²SCAN+U single point with density of states (18 atoms, 108 k-points, 864-point k-mesh for the density of states, spin-polarised): 49 s on 16 vCPUs (AMD EPYC)."]}}